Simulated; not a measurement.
{"formula": "Ca9Sn3N2", "space_group": "P-3m1", "property": "Mössbauer parameters", "of": {"nucleus": "119Sn"}, "method": {"name": "r²SCAN", "program": "dft", "known_error": "In our tests its isomer shifts missed 27 measured ones by 0.12 mm/s on average, and its splittings were typically a quarter off, and too large for tin(II)."}, "notes": ["The parameters are for atoms at rest. Velocities are for the γ ray of 23.87 keV. The splitting has the sign of eQVzz, for the excited level's tabulated quadrupole moment Q of −132 mb (Stone, IAEA, INDC(NDS)-0833, 2021). A site's number counts its element's sites in the structure's order.", "The hyperfine field rests on the calculated magnetic order, leaves out its orbital and dipolar parts, and isn't given as a value. At Sb in Pd₂MnSb it was 15% too large (Phys. Rev. C 13, OSTI 7362589).", "The isomer shift is against CaSnO₃ or SnO₂, from the density at the nucleus by a straight line that is fitted to the measured shifts of 27 sites. How well it ranks similar crystals hasn't been tested.", "Spin–orbit coupling is left out, which can move the gradients at and beside Sn. In our tests it moved some heavy elements' by next to nothing, and Bi's in Bi₂Se₃ by over half.", "The gradients are those of the magnetic state, whose order, uneven filling of the orbitals or slight distortion can give a site a gradient or an asymmetry that the structure's symmetry forbids.", "The remaining notes are on the crystal's structure and ground state.", "r²SCAN can give a metal moments that are too large, or that the real one lacks, and can choose the wrong order."], "caution": "Some of these results are doubtful; see the notes after them.", "values": {"sites": {"Sn1": {"isomer_shift_mm_per_s": 1.78, "quadrupole_splitting_mm_per_s": -0.14, "Vzz_1e21_V_per_m2": 1.68, "asymmetry": 0, "Vzz_axis": "along c", "contact_hyperfine_field_T": null}, "Sn2": {"isomer_shift_mm_per_s": 1.8, "quadrupole_splitting_mm_per_s": 0.02, "contact_hyperfine_field_T": null}}, "mean_isomer_shift_mm_per_s": 1.79}, "structure": {"cell": {"a": 6.966, "c": 8.562}, "sites": [["Ca", "3e", 0.5, 0, 0], ["Ca", "6i", 0.1751, 0.8249, 0.3203], ["Sn", "1a", 0, 0, 0], ["Sn", "2d", "1/3", "2/3", 0.661], ["N", "2d", "1/3", "2/3", 0.1667]], "relaxed_in": "r²SCAN", "starting_structure": "a calculated one from the Alexandria database"}, "ground_state": {"method": "r²SCAN", "program": "dft", "energy_above_hull_meV_per_atom": 0, "magnetic_order": "ferromagnetic"}, "notes_on_the_results": {"notes": ["At Sn1 the calculation gives a contact hyperfine field of +1.0 T, counted as positive along the crystal's net spin moment.", "At Sn2, a coarser mesh of k-points changes the quadrupole splitting by 0.02 mm/s.", "So its gradient, in 10²¹ V/m², isn't given as a value: Vzz = −0.27 along c and η = 0.", "At Sn2 the calculation gives a contact hyperfine field of +1.8 T, counted as positive along the crystal's net spin moment.", "By Löwdin's projections, Sn1's valence shell holds 1.44 s and 3.56 p electrons, of which the p orbital along the axis of Vzz holds 1.20 electrons, and the two across it 1.18 each on average; Sn2's valence shell holds 1.45 s and 3.55 p electrons, of which the p orbital along the axis of Vzz holds 1.17 electrons, and the two across it 1.19 each on average. These counts move charge from anions to cations, so they compare only between sites with like neighbours, and to about 0.03 electron. In our tests an imbalance of under 0.2 electron followed the gradient poorly. In a few test crystals an s electron was worth about +3.6 mm/s of shift, and a p electron −0.4."]}, "run_times": {"this_property": ["r²SCAN single point with electric field gradients, 2 runs (14 atoms, spin-polarised): 28 s (288 k-points) and 37 s (486 k-points) on 16 vCPUs (AMD EPYC).", "r²SCAN single point (14 atoms, 288 k-points, spin-polarised): 34 s on 16 vCPUs (AMD EPYC).", "Together these used 26 vCPU-minutes."]}}